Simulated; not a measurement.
{"formula": "LaTiO2N", "space_group": "Imma", "property": "spin–orbit splittings at the band edges", "method": {"name": "r²SCAN with spin–orbit coupling", "program": "dft", "known_error": "In our tests on 11 semiconductors with no atom heavier than tellurium, r²SCAN's split-off energies were typically 5% under the measured ones (in Carrier and Wei, arXiv:cond-mat/0403409), while its gaps are usually too narrow, and its spin splittings have had only one test against measurement (Sakano et al., arXiv:1205.3005)."}, "notes": ["The bands, and so the gap, were made self-consistent with spin–orbit coupling, with no atom moved.", "The crystal has an inversion, which with time reversal keeps every level twofold, so no band's spins are split.", "The remaining notes are on the crystal's structure and ground state.", "The gap in r²SCAN is typically 20 to 30% too narrow, by our tests."], "values": {"r²SCAN_gap_without_the_coupling_eV": 1.27, "r²SCAN_gap_with_the_coupling_eV": 1.27, "valence_top_at": "Γ", "conduction_bottom_at": "Γ", "valence_spin_splitting_meV": 0, "valence_spin_splitting_coefficient_α_eV_Å": 0, "conduction_spin_splitting_meV": 0, "conduction_spin_splitting_coefficient_α_eV_Å": 0}, "structure": {"cell": {"a": 5.519, "b": 7.952, "c": 5.571}, "sites": [["La", "4e", 0, 0.25, 0.4988], ["Ti", "4a", 0, 0, 0], ["O", "8g", 0.25, 0.0335, 0.25], ["N", "4e", 0, 0.25, 0.9359]], "relaxed_in": "r²SCAN", "starting_structure": "a calculated one from the Materials Project"}, "ground_state": {"method": "r²SCAN", "program": "dft", "energy_above_hull_meV_per_atom": 51, "magnetic_order": "none"}, "notes_on_the_results": {"notes": ["Without the coupling, the valence edge at Γ has three levels within 80 meV. With it, the second pair of levels there lies 37 meV lower than the first, and the third 109 meV lower. The closest fit to one threefold level has a split-off energy of 74 meV. That doesn't count as a value, since the fit misses one of the levels by 11 meV.", "Without the coupling, the conduction edge at Γ has three levels within 97 meV. With it, the second pair of levels there lies 68 meV higher than the first, and the third 105 meV higher. The closest fit to one threefold level has a split-off energy of 33 meV. That doesn't count as a value, since they may be unrelated f levels of La.", "The remaining notes are on the crystal's structure and ground state.", "The crystal lies 51 meV per atom above another structure of this formula, one from the Materials Project in space group I2_12_12_1."]}, "run_times": {"this_property": ["r²SCAN+SOC single point with band energies (10 atoms, 72 k-points, with a search for the band edges over many further k-points): 10 s on 16 vCPUs (AMD EPYC)."]}}